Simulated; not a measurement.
{"step": "Al(CH3)2* + TaCl5* → Al(CH3)2Cl* + TaCl4*", "face": "Al₃Ta(110)", "about": "Part of a network of reactions for the thermal atomic layer deposition of Al3Ta on itself. The slab was cut from the crystal at rev-vdW-DF2's lattice (a = 3.846, c = 8.550 Å), and is 8.1 Å thick, with its lowest 57% of atoms held and Al outermost. In rev-vdW-DF2 it had the lowest surface energy of 23 endings of 9 low-index faces that aren't polar, each in its smallest cell, at chemical potentials midway between those of the film's equilibria with its two neighbouring solids. In rev-vdW-DF2's tests of this slab with Cl, CO and an adatom, a finer k-mesh than the energies' moved an energy of adsorption by up to 0.01 eV (0.7%), a wider cell (where the site was the same) by 0.01 eV (0.6%), and more held layers by 0.04 eV (2.3%), where the percentages are of those energies' mean size.", "method": "Plane-wave PAW DFT in our DFT code. rev-vdW-DF2 made the structures and vibrations, from starts that learned potentials proposed, and r²SCAN+rVV10, optB88-vdW and RPBE are single points on those structures. optB88-vdW is close kin to rev-vdW-DF2, so their agreement shows little, and RPBE has no dispersion, so it binds large fragments too weakly. A star marks what is adsorbed. Each fragment is alone in its cell on a clean face, where a film that grows is crowded and rough. Energies are electronic, with no zero-point energy unless they say so. The slab is Al66Ta18, with its lowest 48 atoms held, in a cell of 1.40 nm² by 25 Å, with a dipole correction. Its k-mesh is 2×2 shifted for structures and 3×3 for energies, which are extrapolated from a Gaussian smearing of 0.2 eV. Each energy had a search for lower electronic states. rev-vdW-DF2's also tested for a magnet, and the other methods have spin only where it found one. Wavenumbers are with the slab held still, so by the reduced mass the stretch of a bond to one of its atoms is too low, by up to about half where that atom is much the lighter. Reactants and products are each at their lowest found, and apart, from runs that aren't among those timed here. For a metal complex that any cycle doses, a whole silane, H2, O2, O3 and N2O, that is only among the forms in which it lands from the gas. Atoms count as bonded within 1.22 times the sum of their covalent radii plus 0.1 Å, and hollows of different stacking aren't told apart.", "search": "The learned potential PET-MAD began 18 scans and 40 guesses with the bonds half made, and refined the lowest, which it also tried at 24 other places. Another learned potential climbed from 32 copies of the lowest tops. DFT tried 4 of the lowest paths, and a lower one may exist. Moves between sites and conformers are taken to be faster than the step. One calculator jumped between all these structures, which is the likely cause of any warning on its trajectory's energy.", "known_errors": ["Against 15 barriers of small molecules on Ru, Rh, Ir and NiAl, derived from measurements (three are those of functionals that match molecular beams, one of them RPBE), the mean absolute error was 0.41 eV (46% of the mean size) in rev-vdW-DF2, 0.50 (55%) in r²SCAN+rVV10, 0.35 (39%) in optB88-vdW and 0.16 (18%) in RPBE. On average rev-vdW-DF2 put the 7 from the gas 0.56 eV (77%) too low, the 5 splittings on the surface 0.29 eV (31%) too low and the 3 recombinations 0.28 eV (22%) too high. In rev-vdW-DF2, 29 differences between them of over 0.2 eV (0.87 on average) were 58% off, and 86% had the right sign. So rev-vdW-DF2 missed our pass mark (0.2 eV and 25%, with differences under 50% off and 85% right in sign). RPBE met it. Trends between faces are barely tested. No measured case had a halogen, a precursor or a large ligand, or was on Mo or a silicide.", "In all 26 whole reactions that were checked against tabulated enthalpies (of metal halides, carbonyls and RuO₄), all four methods put the way from the gaseous precursor to the film too far uphill, by a mean 1.6 to 1.9 eV a molecule (47% to 57% of the mean size). Their spread doesn't show this error, and how it's shared among the steps is unknown.", "A random 162 steps were searched again on PET-MAD alone, about three times as hard and from another seed. In rev-vdW-DF2 its top was over 0.1 eV lower (about 14% of a typical barrier) in 24, and that much higher in 11. Only 10 of the lower ones were converged saddles that lead to the products, and those were at most 0.5 eV lower.", "As a test of the program alone, VASP made r²SCAN+rVV10 single points on the same structures for 1099 steps of smaller fragments without spin. Its barriers differed from our DFT code's by a mean 0.004 eV (0.6% of their mean size), and by at most 0.03."], "outcome": "The top is a saddle that was converged on DFT's forces, with a negative curvature along its mode. DFT relaxations from its two sides gave the structures before and after it. Those could stop at 0.05 eV/Å, so either may be a shelf and no true minimum.", "top_above_the_reactants_eV": {"rev-vdW-DF2": 0.02, "r²SCAN+rVV10": 0.19, "optB88-vdW": 0.01, "RPBE": 0.29, "range": "0.28 eV, 220% of their mean size (0.18 eV without RPBE)"}, "reaction_energy_eV": {"rev-vdW-DF2": -1.38, "r²SCAN+rVV10": -1.41, "optB88-vdW": -1.34, "RPBE": -1.26, "range": "0.15 eV, 11% of their mean size (0.07 eV without RPBE)", "signs": "agree"}, "rates": {"about": "By transition-state theory, at kT/h over the highest in free energy of the top and the two sides, with no tunnelling, diffusion or count of equivalent paths. Where two fragments meet, a constant is per site, and is to be multiplied by both coverages. The adsorbate's atoms vibrate harmonically on a rigid slab, with imaginary modes and those under 50 cm⁻¹ raised to that, which understates the entropy of what is loosely bound.", "°C": [200, 300, 400], "forward": {"rev-vdW-DF2_zero_point_change_to_the_top_eV": -0.01, "rev-vdW-DF2_prefactor_over_the_top_at_300_°C_per_s": "1.5e+12", "log10_rate_constant_per_s": {"rev-vdW-DF2": [12.1, 12.1, 12.1], "r²SCAN+rVV10": [10.2, 10.6, 10.8], "optB88-vdW": [12.1, 12.1, 12.1], "RPBE": [9.1, 9.7, 10.1], "range": [3.0, 2.4, 2.0], "range_without_RPBE": [1.9, 1.5, 1.3]}}, "backward": {"rev-vdW-DF2_zero_point_change_to_the_top_eV": -0.01, "rev-vdW-DF2_prefactor_over_the_top_at_300_°C_per_s": "4.9e+12", "log10_rate_constant_per_s": {"rev-vdW-DF2": [-2.2, 0.4, 2.3], "r²SCAN+rVV10": [-4.2, -1.3, 0.8], "optB88-vdW": [-1.7, 0.8, 2.6], "RPBE": [-3.8, -0.9, 1.1], "range": [2.5, 2.1, 1.8], "range_without_RPBE": [2.5, 2.1, 1.8]}}}, "in_rev-vdW-DF2": {"apart": {"Al(CH3)2*": "Al to 4 Al and 1 Ta", "TaCl5*": "Ta to 4 Al and 1 Ta; Cl to 1 Al (×4)", "Al(CH3)2Cl*": "Al to 3 Al and 1 Ta; C to 1 Al; Cl to 1 Al", "TaCl4*": "Ta to 4 Al and 1 Ta; Cl to 1 Al (×4)"}, "along_the_path": {"before": {"eV_against_the_top_on_the_structures_mesh": -0.04, "parting_Ta10–Cl12_Å": 2.69, "forming_Al1–Cl12_Å": 3.19, "bonded": "Al to 4 Al and 1 Ta; Ta to 4 Al and 1 Ta; Cl to 1 Al (×4)"}, "top": {"eV_against_the_top_on_the_structures_mesh": 0.0, "parting_Ta10–Cl12_Å": 3.09, "forming_Al1–Cl12_Å": 2.97, "bonded": "Al to 4 Al and 1 Ta; Ta to 4 Al and 1 Ta; Cl to 2 Al; Cl to 1 Al (×3)"}, "after": {"eV_against_the_top_on_the_structures_mesh": -1.3, "parting_Ta10–Cl12_Å": 5.58, "forming_Al1–Cl12_Å": 2.34, "bonded": "Al to 3 Al and 1 Ta; C to 1 Al; Ta to 4 Al and 1 Ta; Cl to 1 Al (×5)"}}, "at_the_top": {"bonds_to_the_slab_Å": {"Al1–Ta(s)": [2.88], "Al1–Al(s)": [3.0, 3.0, 3.02, 3.12], "Ta10–Al(s)": [2.86, 3.06, 3.07, 3.18], "Ta10–Ta(s)": [2.91], "Cl12–Al(s)": [2.36, 2.72], "Cl13–Al(s)": [2.31], "Cl14–Al(s)": [2.36], "Cl15–Al(s)": [2.26]}, "own_bonds_Å": {"Al1–C2": 1.99, "Al1–C6": 1.99, "Ta10–Cl11": 2.39, "Ta10–Cl13": 2.51, "Ta10–Cl14": 2.5, "Ta10–Cl15": 2.6}, "bader_charge_e": -2.05, "bader_charges_e": {"Al1": 1.65, "C2": -0.72, "C6": -0.73, "Ta10": 1.36, "Cl11": -0.55, "Cl12": -0.82, "Cl13": -0.74, "Cl14": -0.72, "Cl15": -0.76}, "work_function_eV": {"clean": 4.01, "with_it": 4.91}, "d_band_centre_of_the_bonded_atoms_when_clean_eV": 0.47, "largest_move_of_a_slab_atom_Å": 0.13, "wavenumbers_cm-1": "55i 36 47 62 69 73 96 98 101 113 118 124 136 145 150 152 158 179 179 200 205 218 240 248 261 271 304 545 561 573 613 636 707 1165 1172 1381 1385 1393 1393 2906 2907 2972 2974 2983 2990", "structure_Å": "Al1 0.00 0.00 1.65; C2 1.65 0.26 2.74; H3 1.54 -0.38 3.64; H4 2.60 0.00 2.25; H5 1.73 1.29 3.10; C6 -1.63 0.17 2.77; H7 -1.60 -0.62 3.54; H8 -1.62 1.14 3.30; H9 -2.60 0.08 2.26; Ta10 -2.48 -4.24 1.71; Cl11 -2.05 -3.65 3.99; Cl12 0.30 -2.93 2.04; Cl13 -0.95 -6.14 2.31; Cl14 -4.28 -5.83 2.38; Cl15 -4.43 -2.61 2.30; Ta(s) 0.00 -0.11 -1.23; Al(s) -1.37 2.08 -0.01; Al(s) 1.41 -2.28 0.06; Al(s) 1.39 2.07 -0.02; Al(s) -1.41 -2.16 0.07; Ta(s) -2.69 -4.37 -1.19; Al(s) -1.31 -6.54 0.07; Al(s) -4.11 -2.20 0.10; Al(s) -4.09 -6.47 0.12"}}, "doubts": ["Some of these results are doubtful; see the notes after them."], "notes_on_the_results": {"doubts": ["TaCl4* had the program's warning on its electronic state: unconfirmed state."]}, "run_times": ["a search for a fragment's poses with the learned potential PET-MAD (93 atoms): 493 s on 16 vCPUs (Intel Xeon).", "a search for a step's saddles with the learned potential PET-MAD (99 atoms): 1,502 s on 16 vCPUs (AMD EPYC).", "rev-vdW-DF2 search for a saddle and its ends in our DFT code, with the learned potential PET-MAD choosing the steps, 2 runs (99 atoms): 1,235 to 2,088 s each on 16 vCPUs (AMD EPYC, Intel Xeon).", "rev-vdW-DF2 relaxation of a slab in our DFT code (84 atoms): 35 s on 16 vCPUs (AMD EPYC).", "rev-vdW-DF2 single point on a slab in our DFT code, with a search for lower electronic states, 3 runs (84 to 99 atoms): 18 to 344 s each on 16 vCPUs (AMD EPYC).", "r²SCAN+rVV10 single point on a slab in our DFT code, with a search for lower electronic states, 2 runs (84 to 99 atoms): 126 to 173 s each on 16 vCPUs (AMD EPYC).", "optB88-vdW single point on a slab in our DFT code, with a search for lower electronic states, 2 runs (84 to 99 atoms): 29 to 93 s each on 16 vCPUs (AMD EPYC, Intel Xeon).", "RPBE single point on a slab in our DFT code, with a search for lower electronic states, 2 runs (84 to 99 atoms): 28 to 54 s each on 16 vCPUs (AMD EPYC).", "searches for saddles and their ends with a learned potential, and not DFT (99 atoms): 34 s on one shared H100.", "rev-vdW-DF2 force constants of an adsorbate by finite differences in our DFT code, 3 runs (99 atoms): 719 to 1,838 s each on 16 vCPUs (AMD EPYC, Intel Xeon)."]}